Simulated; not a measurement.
{"formula": "SrNiF5", "space_group": "C2/c", "property": "phonon spectrum", "method": {"name": "harmonic phonons by finite displacements in r²SCAN+U", "program": "Our DFT code for the forces and phonopy 4.13 for the interpolation, with our own scripts for the force constants and sums", "known_error": "In our tests of r²SCAN, 11 of 136 crystals with a measured structure had an imaginary mode, and in 7 crystals whose lowest mode was at 20i to 73i cm⁻¹, VASP's lay within 9 cm⁻¹ of it."}, "notes": ["The force constants are from frozen waves at 6 distinct wavevectors, on a superlattice that is at least 11 Å across.", "The LO–TO splitting is from Born charges and ε∞ found by perturbation theory in our DFT code with PBEsol+U, on the crystal as relaxed in PBEsol+U, with a U of 6.2 eV on Ni, so the longitudinal modes and the highest frequency are less sure than the rest.", "The optical frequencies at Γ are without the shift of the longitudinal modes.", "The zone's boundary is listed only where a wave doubles the cell.", "The dispersion's lines are in the reciprocal axes of the conventional cell, and run from Γ up to the wave that doubles the primitive cell. A point with * is interpolated, which is least sure for the lowest branches, and can make a real mode imaginary. At ζ = 0 the longitudinal modes have their shift for that direction.", "A negative frequency is an imaginary one.", "Wavevectors q are in the reciprocal axes of the conventional cell.", "The remaining notes are on the crystal's structure and ground state.", "In our tests on five chlorides and bromides, the gap in r²SCAN with a U was up to 1.5 eV too narrow. We have tested no fluoride, whose gap may be several eV too narrow.", "r²SCAN+U can choose the wrong magnetic order, or give one to a crystal that really has none."], "caution": "Some of these results are doubtful; see the notes after them.", "structure": {"cell": {"a": 9.234, "b": 6.414, "c": 7.973, "beta": 115.95}, "sites": [["Sr", "4e", 0, 0.4496, 0.25], ["Ni", "4a", 0, 0, 0], ["F", "4e", 0, 0.0619, 0.25], ["F", "8f", 0.0154, 0.2833, 0.977], ["F", "8f", 0.2134, 0.0221, 0.6105]], "relaxed_in": "r²SCAN+U (U = 2.4 eV on Ni)", "starting_structure": "a calculated one, made by putting other elements into a structure from the Materials Project or the Crystallography Open Database and relaxing it with the learned potential PET-OMat"}, "values": {"has_imaginary_modes": true, "most_imaginary_frequency_cm-1": -23, "most_imaginary_at": "Γ", "highest_frequency_cm-1": 709, "optical_frequencies_at_gamma_cm-1": [-23, 30, 31, 120, 123, 126, 138, 140, 150, 166, 172, 174, 178, 206, 211, 244, 251, 256, 264, 266, 267, 278, 290, 292, 305, 311, 312, 320, 339, 377, 386, 432, 464, 548, 549, 585, 587, 639, 659], "highest_longitudinal_frequency_at_gamma_cm-1": 709, "frequencies_at_zone_boundary_cm-1": {"q = (1/2, 1/2, 0)": [-15, 33, 60, 63, 84, 85, 94, 106, 117, 132, 133, 147, 161, 171, 177, 186, 209, 212, 242, 243, 256, 270, 271, 274, 276, 293, 300, 304, 311, 311, 327, 330, 363, 387, 418, 464, 570, 586, 587, 590, 641, 681], "q = (0, 0, 1/2)": [13, 13, 64, 64, 69, 69, 110, 110, 112, 112, 146, 146, 166, 166, 179, 179, 224, 224, 231, 231, 262, 262, 272, 272, 286, 286, 297, 297, 314, 314, 353, 353, 389, 389, 460, 460, 549, 549, 587, 587, 659, 659], "q = (1/2, 1/2, 1/2)": [22, 50, 67, 68, 74, 87, 104, 109, 116, 119, 152, 152, 154, 155, 172, 176, 226, 227, 229, 231, 256, 258, 268, 273, 290, 292, 302, 303, 317, 318, 332, 337, 350, 356, 451, 461, 580, 582, 586, 591, 655, 660], "q = (1, 0, 0)": [25, 28, 33, 47, 55, 73, 123, 124, 131, 138, 142, 144, 162, 167, 175, 179, 206, 208, 245, 249, 254, 260, 263, 266, 269, 292, 294, 312, 313, 314, 323, 339, 378, 387, 464, 475, 549, 551, 585, 596, 654, 659], "q = (1, 0, 1/2)": [42, 42, 61, 61, 83, 83, 116, 116, 125, 125, 147, 147, 161, 161, 168, 168, 222, 222, 227, 227, 261, 261, 264, 264, 285, 285, 305, 305, 316, 316, 352, 352, 367, 367, 470, 470, 550, 550, 589, 589, 660, 660]}, "dispersion_cm-1": {"(ζ, 0, 0)": {"ζ = 0": [-23, 0, 0, 0, 30, 31, 121, 123, 127, 138, 140, 150, 166, 174, 178, 206, 206, 219, 244, 251, 256, 264, 266, 267, 278, 290, 292, 307, 311, 312, 320, 339, 377, 386, 432, 464, 549, 549, 585, 587, 659, 709], "ζ = 1/2*": [18, 22, 30, 33, 42, 74, 112, 122, 125, 131, 146, 159, 168, 169, 182, 186, 207, 209, 243, 251, 255, 264, 265, 267, 273, 292, 298, 303, 312, 313, 321, 340, 378, 387, 450, 471, 549, 550, 584, 593, 645, 693], "ζ = 1": [25, 28, 33, 47, 55, 73, 123, 124, 131, 138, 142, 144, 162, 167, 175, 179, 206, 208, 245, 249, 254, 260, 263, 266, 269, 292, 294, 312, 313, 314, 323, 339, 378, 387, 464, 475, 549, 551, 585, 596, 654, 659]}, "(0, ζ, 0)": {"ζ = 0": [-23, 0, 0, 0, 30, 31, 120, 123, 126, 139, 139, 150, 166, 172, 178, 203, 206, 211, 244, 251, 264, 265, 266, 278, 278, 291, 292, 305, 311, 312, 320, 339, 379, 386, 432, 464, 548, 585, 587, 614, 639, 661], "ζ = 1/2*": [23, 39, 44, 60, 82, 85, 94, 110, 121, 135, 138, 147, 154, 169, 171, 186, 209, 211, 242, 245, 256, 268, 271, 272, 274, 288, 300, 309, 311, 313, 326, 333, 363, 387, 429, 456, 569, 580, 589, 613, 648, 654], "ζ = 1": [25, 28, 33, 47, 55, 73, 123, 124, 131, 138, 142, 144, 162, 167, 175, 179, 206, 208, 245, 249, 254, 260, 263, 266, 269, 292, 294, 312, 313, 314, 323, 339, 378, 387, 464, 475, 549, 551, 585, 596, 654, 659]}, "(0, 0, ζ)": {"ζ = 0": [-23, 0, 0, 0, 30, 31, 122, 123, 134, 138, 140, 150, 166, 174, 178, 178, 206, 211, 244, 251, 256, 264, 266, 267, 278, 290, 293, 305, 311, 320, 339, 360, 377, 432, 432, 464, 549, 549, 585, 587, 658, 659], "ζ = 1/4*": [-17, 24, 35, 36, 51, 60, 99, 117, 133, 136, 146, 148, 153, 174, 178, 181, 211, 218, 239, 243, 255, 266, 268, 276, 276, 292, 292, 302, 312, 317, 344, 358, 379, 409, 450, 463, 549, 549, 586, 587, 659, 659], "ζ = 1/2": [13, 13, 64, 64, 69, 69, 110, 110, 112, 112, 146, 146, 166, 166, 179, 179, 224, 224, 231, 231, 262, 262, 272, 272, 286, 286, 297, 297, 314, 314, 353, 353, 389, 389, 460, 460, 549, 549, 587, 587, 659, 659]}}, "density_of_states": {"bin_width_cm-1": 40, "percent_of_modes": [5, 7, 8, 10, 8, 7, 13, 12, 7, 4, 1, 4, 0, 2, 8, 0, 4, 0], "percent_imaginary": 0.4}, "mean_frequency_cm-1": null, "zero_point_energy_meV_per_atom": null, "vibrational_entropy_J_per_K_mol_atoms": null, "isochoric_heat_capacity_J_per_K_mol_atoms": null}, "ground_state": {"method": "r²SCAN+U", "program": "our DFT code", "energy_above_hull_meV_per_atom": 31, "magnetic_order": "antiferromagnetic"}, "notes_on_the_results": {"notes": ["There are imaginary modes at 2 of the 6 wavevectors that were calculated. The lowest calculated mode is 23i cm⁻¹ at Γ. It has 99% of its kinetic energy on F. F moves furthest. So the crystal would probably distort at 0 K, unless zero-point motion prevents it. Heat can make such a structure stable, which harmonic phonons can't show.", "The sums over the modes don't count as values, since they need every mode to be real. With every imaginary mode, which is 0.4% of all, taken as a real one of the same size, the sums over the zone give a mean frequency of 273 cm⁻¹, a zero-point energy of 50.8 meV per atom, and at 298 K an entropy of 26.7 and a heat capacity of 21.0 J/(K·mol of atoms). The lowest gap in the spectrum runs from 475 to 548 cm⁻¹.", "The forces are those of its calculated antiferromagnetic order at 0 K.", "The remaining notes are on the crystal's structure and ground state.", "The crystal lies 31 meV per atom above another structure of this formula, one built by analogy with a form of BaMnF₅, in space group P2_12_12_1."]}, "run_times": {"this_property": ["Our DFT code, r²SCAN+U single point, 107 runs (spin-polarised): from 23 s (14 atoms, 128 k-points) to 2.5 min (28 atoms, 64 k-points) on 16 vCPUs, summing to 98 min.", "Our DFT code, PBEsol+U single point, 4 runs (14 atoms, spin-polarised): from 10 s (30 k-points, light settings) to 16 s (48 k-points) on 4 vCPUs (AMD EPYC), summing to 55 s.", "Our DFT code, PBEsol+U single point (14 atoms, 189 k-points, spin-polarised): 19 s on 16 vCPUs (AMD EPYC).", "Our DFT code, PBEsol+U search for the lowest filling of the orbitals, 2 runs (14 atoms, 15 k-points, spin-polarised, light settings): 7 to 17 s each on 4 vCPUs (AMD EPYC).", "Our DFT code, PBEsol+U relaxation (14 atoms, 48 k-points, spin-polarised, 7 steps): 19 s on 16 vCPUs (AMD EPYC).", "Our DFT code, PBEsol+U single point with band energies, 3 runs (14 atoms, 189 k-points, spin-polarised): from 20 s (bands at 34 k-points) to 24 s (bands at 190 k-points) on 16 vCPUs (AMD EPYC), summing to 67 s.", "Our DFT code, PBEsol+U DFPT permittivity and Born charges with their ground state (14 atoms, 75 k-points, further k-points of its own for the field's response, spin-polarised): 79 s on 16 vCPUs (AMD EPYC).", "phonopy, phonon spectrum and thermal properties from given force constants (14 atoms): 7 s on 4 vCPUs (AMD EPYC).", "phonopy, phonon density of states from given force constants (14 atoms): 3 s on 4 vCPUs (AMD EPYC).", "phonopy, phonon dispersion from given force constants (14 atoms): 2 s on 4 vCPUs (AMD EPYC).", "Together these used 27 vCPU-hours."]}}